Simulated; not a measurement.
{"formula": "ScTiGe", "space_group": "P-62m", "property": "electric field gradients and quadrupole couplings", "method": {"name": "r²SCAN", "program": "dft", "known_error": "In our tests on 74 crystals, none a known magnet or with a U, 83 quadrupole couplings lay typically 10% from the measured ones, but small ones can be far off, and in four salts with nearly degenerate d orbitals Fe's Mössbauer splittings were mostly 1.6 to 3 times too large."}, "notes": ["The gradients are for atoms at rest. Vzz is the tensor's principal value of largest size. A coupling is the size of eQVzz/h, for the isotope's tabulated quadrupole moment Q (Stone, IAEA, INDC(NDS)-0833, 2021). A site's number counts its element's sites in the structure's order.", "The remaining notes are on the crystal's structure and ground state.", "r²SCAN can give a metal moments that are too large, or that the real one lacks, and can choose the wrong order."], "caution": "Some of these results are doubtful; see the notes after them.", "structure": {"cell": {"a": 7.077, "c": 3.861}, "sites": [["Sc", "3f", 0.4071, 0, 0], ["Ti", "3g", 0.746, 0, 0.5], ["Ge", "1a", 0, 0, 0], ["Ge", "2d", "1/3", "2/3", 0.5]], "relaxed_in": "r²SCAN", "starting_structure": "a calculated one from the Alexandria database"}, "values": {"sites": {"Sc": {"Vzz_1e21_V_per_m2": -0.61, "asymmetry": 0.22, "Vzz_axis": "at 16° to its shortest bond (to Ge)", "isotope": "45Sc", "quadrupole_coupling_size_MHz": 3.23, "highest_NQR_line_MHz": 0.689}, "Ti": {"Vzz_1e21_V_per_m2": -1.66, "asymmetry": 0.09, "isotope": "49Ti", "quadrupole_coupling_size_MHz": 9.94, "highest_NQR_line_MHz": 2.13}, "Ge1": {"Vzz_1e21_V_per_m2": -3.99, "asymmetry": 0.0, "isotope": "73Ge", "quadrupole_coupling_size_MHz": 18.9, "highest_NQR_line_MHz": 3.15}, "Ge2": {"Vzz_1e21_V_per_m2": 5.2, "asymmetry": 0.0, "isotope": "73Ge", "quadrupole_coupling_size_MHz": 24.6, "highest_NQR_line_MHz": 4.11}}}, "ground_state": {"method": "r²SCAN", "program": "dft", "energy_above_hull_meV_per_atom": 84, "magnetic_order": "ferrimagnetic"}, "notes_on_the_results": {"notes": ["At Ti, Ge1 and Ge2, a coarser mesh of k-points may change the gradient by up to a quarter, or by 0.04 × 10²¹ V/m² where it is small.", "The gradients are those of the magnetic state, whose order, uneven filling of the orbitals or slight distortion can give a site a gradient or an asymmetry that the structure's symmetry forbids. Where it makes a site's atoms differ, the largest is given. Vzz runs from −1.66 to −1.14 at Ti. An NQR line leaves out the hyperfine field of that order, which would split it.", "The remaining notes are on the crystal's structure and ground state.", "The crystal lies 84 meV per atom above another structure of this formula, one built by analogy with a form of LuTiGe, in space group P4/nmm.", "In its magnetic order, a distortion shifts atoms by up to 0.02 Å, which is averaged out in the structure that is given."]}, "run_times": {"this_property": ["r²SCAN single point with electric field gradients, 2 runs (18 atoms, spin-polarised): 2.2 min (7×7×7 k-mesh) and 2.5 min (9×9×9 k-mesh) on 16 vCPUs (Intel Xeon)."]}}